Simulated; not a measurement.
{"formula": "Ce2Cu2Cd", "space_group": "C2/m", "property": "magnetic ground state among collinear orders", "method": {"name": "r²SCAN", "program": "dft", "known_error": "On compounds of Ce, Yb and the actinides in our tests, it told rightly whether a magnet has a net moment or is an antiferromagnet in 29 of 41, and gave moments to 30 of 43 that have no magnetic order."}, "notes": ["The moments are spins alone, and a site's is that within a sphere whose radius is about 0.4 of its atom's shortest bond.", "A label such as Ce2 counts that element's sites, in the structure's order.", "r²SCAN leaves the 4f electron of trivalent Ce at the Fermi level, which can make an insulator a metal. A partly filled 4f shell has several states in r²SCAN, and a calculation can end in one that is up to 0.1 eV per atom above the lowest.", "r²SCAN can give a metal moments that are too large, or that the real one lacks, and can choose the wrong order.", "The moment on Ce is the spin alone, without the orbital moment, which opposes the spin and is usually larger."], "caution": "Some of these results are doubtful; see the notes after them.", "values": {"magnetic_order": "antiferromagnetic", "kind_of_order_is_decided_in_this_method": true, "net_moment_μB_per_formula_unit": 0.0, "site_moments_μB": {"Ce2": [1.01, -1.01], "Ce1": [1.01, -1.01]}, "list_of_orders": [{"order": "the ground state's order (spins opposed in half of the Ce1–Ce2 pairs at 3.73 Å, none at 3.84 Å, all of the Ce1–Ce1 pairs at 3.99 Å and none of the Ce1–Ce2 pairs at 4.02 Å)", "energy_meV_per_magnetic_atom": -25}, {"order": "spins opposed in half of the Ce1–Ce2 pairs at 3.73 Å, all at 3.84 Å, none of the Ce1–Ce1 pairs at 3.99 Å and all of the Ce1–Ce2 pairs at 4.02 Å", "energy_meV_per_magnetic_atom": -23}, {"order": "spins opposed in none of the Ce1–Ce2 pairs at 3.73 Å, all at 3.84 Å, all of the Ce1–Ce1 pairs at 3.99 Å and none of the Ce1–Ce2 pairs at 4.02 Å", "energy_meV_per_magnetic_atom": -17.4}, {"order": "spins opposed in all of the Ce1–Ce2 pairs at 3.73 Å, all at 3.84 Å, none of the Ce1–Ce1 pairs at 3.99 Å and none of the Ce1–Ce2 pairs at 4.02 Å", "energy_meV_per_magnetic_atom": -16.0}, {"order": "spins opposed in all of the Ce1–Ce2 pairs at 3.73 Å, all at 3.84 Å, none of the Ce1–Ce1 pairs at 3.99 Å and all of the Ce1–Ce2 pairs at 4.02 Å", "energy_meV_per_magnetic_atom": 0}]}, "structure": {"cell": {"a": 8.616, "b": 7.47, "c": 7.546, "beta": 106.7}, "sites": [["Ce", "4i", 0.1803, 0, 0.7342], ["Ce", "4i", 0.3139, 0, 0.2653], ["Cu", "8j", 0.1015, 0.2537, 0.4066], ["Cd", "4g", 0, 0.2564, 0]], "relaxed_in": "r²SCAN", "starting_structure": "a calculated one from the Materials Project"}, "ground_state": {"method": "r²SCAN", "program": "dft", "energy_above_hull_meV_per_atom": 0}, "notes_on_the_results": {"notes": ["By their coarse meshes of k-points, the list's energies can be several meV off.", "Spins are opposed in half of the Ce1–Ce2 pairs at 3.74 Å and in none at 3.84 Å.", "This is the lowest state found from 27 collinear starts. The list's distances and energies, per Ce, are from rougher runs with fewer k-points, on the structure relaxed from parallel spins. With the two compared states relaxed and with the full k-points, this state lies 9.9 meV per Ce below the state that parallel spins led to. Some spins of a parallel start turned over by themselves, so there is no relaxed parallel state to compare with. The list leaves out further states, from −16.4 up.", "In its magnetic order, a distortion shifts atoms by up to 0.02 Å, which is averaged out in the structure that is given."]}}